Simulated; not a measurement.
{"formula": "KGaSb4", "space_group": "Pnma", "property": "relaxed structure and formation energy", "method": {"name": "r²SCAN+rVV10", "program": "dft", "known_error": "On compounds with a large volume per atom in our tests, it missed measured formation enthalpies by 0.06 eV per atom and volumes by 1.7% on average. Its competing phases and elements may have used any of our builds. Put on one zero, their energies agreed within 0.13 meV per atom in nine of ten, but about one magnetic run in fifty ended in another state."}, "notes": ["A learned potential took the relaxation's first steps, and DFT finished it. No distortion of lower symmetry was looked for, except any that an order of spins or orbitals brings, so the crystal may be unstable against one.", "The values with spin–orbit coupling rest on a further run, with no atom moved. All the others leave it out.", "The hull is built from a list of measured and predicted phases of these elements, in the same method. Most of those were relaxed by a learned potential and then loosely by DFT, which in a few left the potential's cell as it was.", "A label such as Sb1 counts that element's sites, in the structure's order.", "The formation energy is relative to bcc K, α-Ga and rhombohedral Sb.", "Our list of phases has no other structure of this formula, so none was compared.", "Without spin–orbit coupling, a narrow gap in r²SCAN+rVV10 of a compound of Sb, Te, Hg or Tl can be too wide as well as too narrow."], "caution": "Some of these results are doubtful; see the notes after them.", "values": {"formation_energy_eV_per_atom": -0.306, "energy_above_hull_meV_per_atom": 0, "cohesive_energy_eV_per_atom": 2.83, "band_gap_eV": 0.55, "gap_is_direct": true, "least_direct_gap_eV": 0.55, "density_g_per_cm3": 5.08, "volume_Å3_per_atom": 32.44, "magnetic_order": "none", "formation_energy_with_spin_orbit_eV_per_atom": -0.305, "band_gap_with_spin_orbit_eV": 0.48, "least_direct_gap_with_spin_orbit_eV": 0.48, "dimensions_of_bonding": 3, "is_polar": false, "nearest_neighbours_Å": {"Ga–Sb": 2.66, "Sb–Sb": 2.84, "K–Sb": 3.6}, "neighbours": {"K": "10 Sb (7 at 3.60 to 3.67 and 3 at 4.14 to 4.20 Å), 1 Ga at 3.74 Å and 2 K at 4.22 Å", "Ga": "4 Sb (3 at 2.66 and 1 at 2.67 Å) and 1 K at 3.74 Å", "Sb1": "1 Ga at 2.67 Å, 2 Sb at 2.86 Å and 2 K at 3.64 Å [1 more K at 4.18 Å]", "Sb2": "2 Ga at 2.66 Å, 1 Sb at 2.84 Å and 3 K (2 at 3.64 and 1 at 3.67 Å)", "Sb3": "1 Ga at 2.66 Å, 2 Sb at 2.87 Å and 2 K at 3.60 Å", "Sb4": "3 Sb (1 at 2.84 and 2 at 2.87 Å), 4 Ga (2 at 3.94 and 2 at 4.00 Å) and 2 K at 4.14 and 4.20 Å [4 more Sb at 3.94 to 4.15 Å]"}, "lowest_mixture_of_other_formulas": [{"formula": "KGaSb2", "space_group": "Cmce", "share_of_atoms": 0.667, "formation_energy_eV_per_atom": -0.418, "structure_is_from": "the Materials Project"}, {"formula": "Sb", "share_of_atoms": 0.333}], "energy_above_that_mixture_meV_per_atom": -27}, "structure": {"cell": {"a": 10.384, "b": 4.218, "c": 17.774}, "sites": [["K", "4c", 0.1835, 0.25, 0.0664], ["Ga", "4c", 0.3127, 0.25, 0.8698], ["Sb", "4c", 0.0317, 0.25, 0.5513], ["Sb", "4c", 0.3349, 0.25, 0.4], ["Sb", "4c", 0.382, 0.25, 0.7258], ["Sb", "4c", 0.4349, 0.25, 0.2514]], "relaxed_in": "r²SCAN+rVV10", "before_relaxation": {"source": "a calculated one from the Materials Project", "space_group": "Pnma", "cell": {"a": 10.503, "b": 4.243, "c": 17.994}, "sites": [["K", "4c", 0.18, 0.25, 0.0661], ["Ga", "4c", 0.3173, 0.25, 0.8692], ["Sb", "4c", 0.0326, 0.25, 0.5506], ["Sb", "4c", 0.3294, 0.25, 0.3983], ["Sb", "4c", 0.3883, 0.25, 0.7265], ["Sb", "4c", 0.4302, 0.25, 0.2514]]}}, "notes_on_the_results": {"notes": ["With a gap as narrow as this crystal's, r²SCAN+rVV10 can put the wrong valley lowest, as it does in Ge.", "The relaxed crystal is itself among the listed phases, one from the Materials Project, and the Materials Project or the COD lists a sample in its space group.", "No moments survive from a start with parallel spins.", "The band gap is direct, at Γ."]}, "run_times": {"relaxation_and_ground_state": ["The learned potential PET-MAD, first guess at the structure, which DFT may not use (24 atoms): 18 s on 4 vCPUs (Intel Xeon).", "r²SCAN+rVV10 single point, 3 runs (24 atoms): from 26 s (16 k-points) to 33 s (60 k-points) on 4 vCPUs (Intel Xeon 6975P-C), summing to 88 s.", "r²SCAN+rVV10 relaxation (24 atoms, 36 k-points, 6 steps): 4 s on one H100 GPU.", "r²SCAN+rVV10 single point with band energies (24 atoms, 36 k-points, bands at 52 k-points): 23 s on 16 vCPUs (AMD EPYC).", "r²SCAN+rVV10 single point with band energies (24 atoms, 36 k-points, bands at 4 k-points): 23 s on 4 vCPUs (AMD EPYC 9R45).", "r²SCAN+rVV10+SOC single point with band energies (24 atoms, 16 k-points, bands at 12 k-points): 4 s on one H100 GPU.", "Together these used 15 vCPU-minutes and 9 s of an H100."]}}